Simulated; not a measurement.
{"formula": "Ag2CdSnTe2Se2", "space_group": "Fmm2", "property": "point defect", "of": {"defect": "Se vacancy"}, "method": {"name": "HSE06 supercell at one k-point, with the atoms held where r²SCAN+rVV10 left them after a search in PBEsol, and corrected for its size", "program": "VASP 6.6.1, with our DFT code for the band gap and the permittivities, and pydefect 0.10.1 for the correction", "known_error": "Seven anion vacancies' levels were 0.5 eV from measured ones on average; those tests had no host whose gap r²SCAN closes."}, "notes": ["The remaining notes are on the crystal's structure and ground state.", "r²SCAN+rVV10 puts Cu's and Ag's filled d levels too high, so such a compound's gap is typically 0.6 to 1.1 eV too narrow, and can close."], "caution": "Some of these results are doubtful; see the notes after them.", "structure": {"cell": {"a": 8.651, "b": 8.917, "c": 12.577}, "sites": [["Ag", "8b", 0.25, 0.25, 0], ["Cd", "4a", 0, 0, 0.227], ["Sn", "4a", 0, 0, 0.733], ["Te", "8c", 0, 0.2483, 0.8635], ["Se", "8d", 0.2396, 0, 0.6099]], "relaxed_in": "r²SCAN+rVV10", "starting_structure": "a calculated one from the Open Quantum Materials Database"}, "values": {"host_band_gap_eV": 0.41, "stable_charges": [0], "further_charges_may_be_stable": true, "transition_levels": []}, "ground_state": {"method": "r²SCAN+rVV10", "program": "our DFT code", "energy_above_hull_meV_per_atom": 49, "magnetic_order": "none"}, "notes_on_the_results": {"notes": ["Charges from +2 to 0 were calculated, in a supercell of 48 atoms whose images lie 11.7 Å apart. There, at one mean-value k-point, away from Γ, VASP relaxed six defect structures with PBEsol, and then, with r²SCAN+rVV10, the best at each charge that the defect held. A relaxation stops, often at its first step in the second functional, once it is predicted to gain under 4 meV more in the first or 8 meV in the second, and that gain is counted. One that runs out of steps may have up to 50 meV left. The size correction (after Kumagai and Oba) uses a static permittivity taken as 11.0 to 12.8 by axis. In our DFT code's perturbation theory with r²SCAN a polar vibration is too near zero in frequency to fix the permittivity, and that vibration is taken as real and very soft. That functional gives this crystal next to no gap, so the permittivity is a rough one, from a coarse k-mesh that avoids the points of high symmetry.", "VASP then ran HSE06 on one of the defect's structures and on the perfect cell, with the atoms held. Those are the states that were stable in r²SCAN or might become so, and the hybrid hasn't tested any other charge. The valence-band top is the perfect cell's highest level, moved by r²SCAN's step from its k-point to the true top, and the gap of 0.4 eV is HSE06's by our DFT code. Spin–orbit coupling is left out, and may narrow that gap by up to a few tenths of an eV.", "The defect is neutral at every Fermi level, with no level found in the gap. No positive state was found to be stable in the gap. No negative state was found to be stable in the gap.", "Counting from the valence-band top, the study from r²SCAN+rVV10's energies, in the same gap, has no level in the gap.", "At a charge of 0, its nearest Sn (at first 2.59 Å away) moves about 0.6 Å inwards, its 2 nearest Ag (at first 2.62 Å away) move about 0.75 Å outwards, and its nearest Cd (at first 2.69 Å away) moves about 0.9 Å outwards.", "No run was made at a negative charge, since the search stops where PBEsol shows no level of the defect's own for more electrons, so such a state isn't ruled out.", "In r²SCAN+rVV10 the crystal's bands meet or nearly do, so its step to the valence-band top is rough."]}, "run_times": {"this_property": ["Our DFT code, r²SCAN single point, 2 runs (8 atoms): 10 s (45 k-points) and 53 s (400 k-points) on 4 vCPUs (AMD EPYC).", "Our DFT code, r²SCAN single point with band energies, 2 runs (8 atoms, 200 k-points): 23 s (bands at 161 k-points) and 35 s (bands at 504 k-points) on 16 vCPUs (AMD EPYC).", "Our DFT code, r²SCAN single point with band energies, 2 runs (8 atoms): 9 s (75 k-points, bands at 4 k-points) and 30 s (200 k-points, bands at 12 k-points) on 4 vCPUs.", "Our DFT code, HSE06 single point with band energies, 2 runs (8 atoms, 75 k-points, bands at 4 k-points): 94 s to 2.6 min each on 16 vCPUs (AMD EPYC).", "Our DFT code, HSE06 single point (8 atoms, 75 k-points): 74 s on 16 vCPUs (AMD EPYC).", "Our DFT code, r²SCAN DFPT permittivity and Born charges with their ground state (8 atoms, 32 k-points): 7.1 min on 4 vCPUs (Intel Xeon 6975P-C).", "Our DFT code, r²SCAN DFPT Γ-point phonons with their ground state (8 atoms, 32 k-points): 37 min on 4 vCPUs (Intel Xeon 6975P-C).", "pydefect, finite-size charge corrections, 3 runs: 2 s each on 4 vCPUs, summing to 6 s.", "Its runs, timed or not, include those on the perfect crystal, and the semilocal search for the defect's structures."]}}